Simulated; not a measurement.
{"formula": "C14H14CuIN2O2", "space_group": "Pc", "property": "electric field gradients and quadrupole couplings", "method": {"name": "r²SCAN+rVV10", "program": "dft", "known_error": "In our tests on 74 crystals, 83 quadrupole couplings of various elements lay typically 10% from the measured ones, and within 25% four times in five, though small ones can be far off."}, "notes": ["The gradients are for atoms at rest. Vzz is the tensor's principal value of largest size. A coupling is the size of eQVzz/h, for the isotope's tabulated quadrupole moment Q (Stone, IAEA, INDC(NDS)-0833, 2021). A site's number counts its element's sites in the structure's order.", "Spin–orbit coupling is left out, which can move the gradients at and beside I. In our tests it moved some heavy elements' by next to nothing, and Bi's in Bi₂Se₃ by over half.", "Our tests had no ²H, and no ¹⁴N in a molecule. Where water or a CH₃, NH₃ or NH₄ group turns, a measured coupling is an average, and can be far smaller.", "The remaining notes are on the crystal's structure and ground state.", "r²SCAN binds monovalent Cu in halides too weakly against divalent Cu and the metal, by 0.3 to 0.5 eV for each Cu atom in our tests against measurement. So it makes the real CuCl, CuBr and CuI unstable, and halides with less Cu too stable.", "r²SCAN+rVV10 puts Cu's and Ag's filled d levels too high, so such a compound's gap is typically 0.6 to 1.1 eV too narrow, and can close."], "caution": "Some of these results are doubtful; see the notes after them.", "values": {"sites": {"N1": {"Vzz_1e21_V_per_m2": -7.22, "asymmetry": 0.31, "isotope": "14N", "quadrupole_coupling_size_MHz": 3.57, "highest_NQR_line_MHz": 2.95}, "N2": {"Vzz_1e21_V_per_m2": -7.23, "asymmetry": 0.31, "isotope": "14N", "quadrupole_coupling_size_MHz": 3.57, "highest_NQR_line_MHz": 2.96}, "H1": {"Vzz_1e21_V_per_m2": 2.83, "asymmetry": 0.07, "isotope": "2H", "quadrupole_coupling_size_MHz": 0.196, "highest_NQR_line_MHz": 0.15}, "H2": {"Vzz_1e21_V_per_m2": 2.84, "asymmetry": 0.07, "isotope": "2H", "quadrupole_coupling_size_MHz": 0.196, "highest_NQR_line_MHz": 0.15}, "H3": {"Vzz_1e21_V_per_m2": 2.81, "asymmetry": 0.06, "isotope": "2H", "quadrupole_coupling_size_MHz": 0.194, "highest_NQR_line_MHz": 0.149}, "H4": {"Vzz_1e21_V_per_m2": 2.81, "asymmetry": 0.07, "isotope": "2H", "quadrupole_coupling_size_MHz": 0.194, "highest_NQR_line_MHz": 0.149}, "H5": {"Vzz_1e21_V_per_m2": 2.71, "asymmetry": 0.03, "isotope": "2H", "quadrupole_coupling_size_MHz": 0.187, "highest_NQR_line_MHz": 0.142}, "H6": {"Vzz_1e21_V_per_m2": 2.77, "asymmetry": 0.02, "isotope": "2H", "quadrupole_coupling_size_MHz": 0.191, "highest_NQR_line_MHz": 0.144}, "H7": {"Vzz_1e21_V_per_m2": 2.72, "asymmetry": 0.04, "isotope": "2H", "quadrupole_coupling_size_MHz": 0.188, "highest_NQR_line_MHz": 0.143}, "H8": {"Vzz_1e21_V_per_m2": 2.72, "asymmetry": 0.02, "isotope": "2H", "quadrupole_coupling_size_MHz": 0.188, "highest_NQR_line_MHz": 0.142}, "H9": {"Vzz_1e21_V_per_m2": 2.71, "asymmetry": 0.02, "isotope": "2H", "quadrupole_coupling_size_MHz": 0.187, "highest_NQR_line_MHz": 0.141}, "H10": {"Vzz_1e21_V_per_m2": 2.76, "asymmetry": 0.02, "isotope": "2H", "quadrupole_coupling_size_MHz": 0.191, "highest_NQR_line_MHz": 0.144}, "H11": {"Vzz_1e21_V_per_m2": 2.77, "asymmetry": 0.04, "isotope": "2H", "quadrupole_coupling_size_MHz": 0.191, "highest_NQR_line_MHz": 0.146}, "H12": {"Vzz_1e21_V_per_m2": 2.72, "asymmetry": 0.02, "isotope": "2H", "quadrupole_coupling_size_MHz": 0.188, "highest_NQR_line_MHz": 0.142}, "H13": {"Vzz_1e21_V_per_m2": 2.81, "asymmetry": 0.07, "isotope": "2H", "quadrupole_coupling_size_MHz": 0.195, "highest_NQR_line_MHz": 0.149}, "H14": {"Vzz_1e21_V_per_m2": 2.82, "asymmetry": 0.06, "isotope": "2H", "quadrupole_coupling_size_MHz": 0.195, "highest_NQR_line_MHz": 0.149}, "Cu": {"Vzz_1e21_V_per_m2": 5.01, "asymmetry": 0.96, "Vzz_axis": "along b", "isotope": "63Cu", "quadrupole_coupling_size_MHz": 26.7, "highest_NQR_line_MHz": 15.2}, "C1": {"Vzz_1e21_V_per_m2": 2.68, "asymmetry": 0.88}, "C2": {"Vzz_1e21_V_per_m2": 2.69, "asymmetry": 0.87}, "C3": {"Vzz_1e21_V_per_m2": 3.38, "asymmetry": 0.01}, "C4": {"Vzz_1e21_V_per_m2": 2.76, "asymmetry": 0.94}, "C5": {"Vzz_1e21_V_per_m2": 3.04, "asymmetry": 0.29}, "C6": {"Vzz_1e21_V_per_m2": 3.64, "asymmetry": 0.18}, "C7": {"Vzz_1e21_V_per_m2": -0.85, "asymmetry": 0.64}, "C8": {"Vzz_1e21_V_per_m2": 5.06, "asymmetry": 0.17}, "C9": {"Vzz_1e21_V_per_m2": 5.07, "asymmetry": 0.18}, "C10": {"Vzz_1e21_V_per_m2": -0.91, "asymmetry": 0.63}, "C11": {"Vzz_1e21_V_per_m2": 3.58, "asymmetry": 0.15}, "C12": {"Vzz_1e21_V_per_m2": 3.04, "asymmetry": 0.28}, "C13": {"Vzz_1e21_V_per_m2": 2.76, "asymmetry": 0.94}, "C14": {"Vzz_1e21_V_per_m2": 3.38, "asymmetry": 0.01}, "O1": {"Vzz_1e21_V_per_m2": -18.5, "asymmetry": 0.31, "isotope": "17O", "quadrupole_coupling_size_MHz": 11.4, "highest_NQR_line_MHz": 3.37}, "O2": {"Vzz_1e21_V_per_m2": -18.4, "asymmetry": 0.31, "isotope": "17O", "quadrupole_coupling_size_MHz": 11.4, "highest_NQR_line_MHz": 3.36}, "I": {"Vzz_1e21_V_per_m2": -17.8, "asymmetry": 0.67, "isotope": "127I", "quadrupole_coupling_size_MHz": 296, "highest_NQR_line_MHz": 82.8}}}, "structure": {"cell": {"a": 12.209, "b": 4.103, "c": 14.932, "beta": 107.27}, "sites": [["N", "2a", -0.0001, 0.0294, -0.0014], ["N", "2a", 0.2717, 0.024, 0.5642], ["H", "2a", 0.0788, 0.2641, 0.6122], ["H", "2a", 0.1921, 0.2718, 0.1384], ["H", "2a", 0.328, 0.1622, 0.292], ["H", "2a", 0.3665, 0.321, 0.504], ["H", "2a", 0.4076, 0.1652, 0.914], ["H", "2a", 0.5148, 0.1323, 0.423], ["H", "2a", 0.5205, 0.4302, 0.6534], ["H", "2a", 0.5543, 0.2542, 0.9763], ["H", "2a", 0.7133, 0.264, 0.2712], ["H", "2a", 0.7554, 0.1187, 0.7366], ["H", "2a", 0.7545, 0.451, 0.9676], ["H", "2a", 0.8612, 0.1791, 0.2832], ["H", "2a", 0.9059, 0.3257, 0.8917], ["H", "2a", 0.9438, 0.1449, 0.7], ["Cu", "2a", 0.1355, 0.0007, 0.4505], ["C", "2a", 0.0068, 0.103, 0.5824], ["C", "2a", 0.2648, 0.1128, 0.1441], ["C", "2a", 0.3428, 0.0522, 0.2307], ["C", "2a", 0.3639, 0.2126, 0.5695], ["C", "2a", 0.4359, 0.1507, 0.7361], ["C", "2a", 0.4479, 0.2772, 0.6527], ["C", "2a", 0.4972, 0.1296, 0.9161], ["C", "2a", 0.5173, 0.2518, 0.8276], ["C", "2a", 0.7555, 0.2725, 0.1428], ["C", "2a", 0.7723, 0.1436, 0.2399], ["C", "2a", 0.8259, 0.294, 0.002], ["C", "2a", 0.8373, 0.1695, 0.0914], ["C", "2a", 0.9087, 0.2215, 0.9591], ["C", "2a", 0.9294, 0.0366, 0.6313], ["O", "2a", 0.5955, 0.4394, 0.8292], ["O", "2a", 0.6788, 0.4652, 0.1063], ["I", "2a", 0.1358, 0.4997, 0.8426]], "relaxed_in": "r²SCAN+rVV10", "starting_structure": "a measured one from the Crystallography Open Database"}, "ground_state": {"method": "r²SCAN+rVV10", "program": "dft", "energy_above_hull_meV_per_atom": 211, "magnetic_order": "none"}, "notes_on_the_results": {"notes": ["By Löwdin's projections, Cu's d orbitals hold 9.76 electrons, and dxy + dx²−y² − (dxz + dyz)/2 − dz² is −0.02, with z along the axis of Vzz. These counts move charge from anions to cations, so they compare only between sites with like neighbours, and to about 0.03 electron. A positive imbalance makes Vzz more positive, but uneven p orbitals, which aren't counted, often outweigh it.", "Where the asymmetry is near 1, Vzz's sign and axis say little.", "The remaining notes are on the crystal's structure and ground state.", "Its volume ends 6% smaller than in the measured structure from which it began. The calculation leaves out thermal and zero-point expansion."]}, "run_times": {"this_property": ["r²SCAN+rVV10 single point with electric field gradients (68 atoms, 60 k-points): 56 s on 16 vCPUs (AMD EPYC).", "r²SCAN+rVV10 single point (68 atoms, 60 k-points): 71 s on 16 vCPUs (AMD EPYC).", "Together these used 34 vCPU-minutes."]}}